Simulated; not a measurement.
{"formula": "C4H5AgN4O3", "space_group": "P2_1", "property": "spin–orbit splittings at the band edges", "method": {"name": "r²SCAN with spin–orbit coupling", "program": "dft", "known_error": "In our tests on 11 semiconductors with no atom heavier than tellurium, r²SCAN's split-off energies were typically 5% under the measured ones (in Carrier and Wei, arXiv:cond-mat/0403409), while its gaps are usually too narrow, and its spin splittings have had only one test against measurement (Sakano et al., arXiv:1205.3005)."}, "notes": ["The bands, and so the gap, were made self-consistent with spin–orbit coupling, with no atom moved.", "Coordinates of k are in the reciprocal axes of the conventional cell.", "The remaining notes are on the crystal's structure and ground state.", "r²SCAN+rVV10 puts Cu's and Ag's filled d levels too high, so such a compound's gap is typically 0.6 to 1.1 eV too narrow, and can close."], "values": {"r²SCAN_gap_without_the_coupling_eV": 2.31, "r²SCAN_gap_with_the_coupling_eV": 2.29, "valence_top_at": "zone-boundary point k = (0.5, 0, −0.5)", "conduction_bottom_at": "zone-boundary point k = (0.5, 0, −0.5)", "valence_spin_splitting_meV": 0, "valence_spin_splitting_coefficient_α_eV_Å": "under 0.05", "conduction_spin_splitting_meV": 0, "conduction_spin_splitting_coefficient_α_eV_Å": "under 0.05"}, "structure": {"cell": {"a": 3.482, "b": 15.389, "c": 12.691, "beta": 97.88}, "sites": [["Ag", "2a", 0.0377, 0.0009, 0], ["Ag", "2a", 0.4139, 0.8717, 0.4875], ["C", "2a", 0.2164, 0.0206, 0.7675], ["C", "2a", 0.2595, 0.5197, 0.777], ["C", "2a", 0.2855, 0.9912, 0.6694], ["C", "2a", 0.3321, 0.3818, 0.8459], ["C", "2a", 0.3806, 0.4906, 0.6846], ["C", "2a", 0.4151, 0.8887, 0.8402], ["C", "2a", 0.4896, 0.858, 0.7396], ["C", "2a", 0.4639, 0.3514, 0.7517], ["O", "2a", 0.0675, 0.7733, 0.9947], ["O", "2a", 0.0401, 0.2582, 0.4696], ["O", "2a", 0.1269, 0.6657, 0.4147], ["O", "2a", 0.1352, 0.1203, 0.4497], ["O", "2a", 0.1595, 0.154, 0.0811], ["O", "2a", 0.2092, 0.6492, 0.0717], ["N", "2a", 0.0393, 0.6927, 0.995], ["N", "2a", 0.0158, 0.1799, 0.5023], ["N", "2a", 0.23, 0.4636, 0.8574], ["N", "2a", 0.2756, 0.9673, 0.8528], ["N", "2a", 0.3718, 0.2779, 0.2703], ["N", "2a", 0.4317, 0.7685, 0.2567], ["N", "2a", 0.4134, 0.9104, 0.6539], ["N", "2a", 0.4774, 0.4072, 0.6702], ["H", "2a", 0.1088, 0.0853, 0.7789], ["H", "2a", 0.1796, 0.5866, 0.7878], ["H", "2a", 0.2323, 0.0331, 0.6003], ["H", "2a", 0.3232, 0.7464, 0.3224], ["H", "2a", 0.2782, 0.2595, 0.3396], ["H", "2a", 0.299, 0.2409, 0.2043], ["H", "2a", 0.3053, 0.3368, 0.9099], ["H", "2a", 0.3977, 0.5347, 0.6192], ["H", "2a", 0.3991, 0.73, 0.191], ["H", "2a", 0.4656, 0.8462, 0.9084]], "relaxed_in": "r²SCAN+rVV10", "starting_structure": "a measured one from the Crystallography Open Database"}, "ground_state": {"method": "r²SCAN+rVV10", "program": "dft", "energy_above_hull_meV_per_atom": 422, "magnetic_order": "none"}, "notes_on_the_results": {"notes": ["Without the coupling, neither edge is a threefold level that lies clear of the other bands, so no split-off energy is given.", "Spins at the valence edge: the band's two branches lie within 1 meV of each other. Near the zone-boundary point k = (0.5, 0, −0.5) they have no splitting that is linear in k, or one with a coefficient under 0.05 eV Å. The fit gives about 0.038, which is too small to be resolved here.", "Spins at the conduction edge: the band's two branches lie within 1 meV of each other. Near the zone-boundary point k = (0.5, 0, −0.5) they have no splitting that is linear in k, or one with a coefficient under 0.05 eV Å."]}, "run_times": {"this_property": ["r²SCAN single point, 2 runs (68 atoms): 17 s (16 k-points) and 35 s (60 k-points) on 16 vCPUs (AMD EPYC).", "r²SCAN single point with band energies, 2 runs (68 atoms, 16 k-points): 27 s (bands at 15 k-points) and 47 s (bands at 57 k-points) on 16 vCPUs (AMD EPYC).", "r²SCAN+SOC single point with band energies (68 atoms, 16 k-points, with a search for the band edges over many further k-points): 4.6 min on 16 vCPUs (AMD EPYC).", "Together these used 1.8 vCPU-hours."]}}